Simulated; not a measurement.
{"formula": "LaFeHf2N4", "space_group": "Cmcm", "property": "magnetic ground state among collinear orders", "method": {"name": "r²SCAN", "program": "dft", "known_error": "On metals of V to Ni other than oxides and halides in our tests, it told rightly whether a magnet has a net moment or is an antiferromagnet in 82 of 96, made strong magnets' net moments 14% too large on average, and gave moments to 13 of 22 that have no magnetic order. Its competing phases and elements may have used any of our builds. Put on one zero, their energies agreed within 0.13 meV per atom in nine of ten, but about one magnetic run in fifty ended in another state."}, "notes": ["The moments are spins alone, and a site's is that within a sphere whose radius is about 0.4 of its atom's shortest bond.", "A label such as N3 counts that element's sites, in the structure's order.", "The values with spin–orbit coupling rest on a further run, with no atom moved and the spins started along c. All the others leave it out.", "Plain r²SCAN's moments in the antiferromagnetic metals that we tested were about right where the measured ones are large, but 1 to 2 μB too high where those are about 2 μB or less. Plain r²SCAN also gives moments, small or large, to many metals that have no magnetic order.", "r²SCAN puts the magnetic metals Cr, Fe and Co too low in energy beside many of their compounds, so this crystal's energy above the hull may be too high."], "caution": "Some of these results are doubtful; see the notes after them.", "structure": {"cell": {"a": 3.288, "b": 11.053, "c": 11.155}, "sites": [["La", "4c", 0, 0.1021, 0.25], ["Fe", "4c", 0, 0.8403, 0.25], ["Hf", "8f", 0, 0.3659, 0.0526], ["N", "4a", 0, 0, 0], ["N", "4c", 0, 0.4366, 0.25], ["N", "8f", 0, 0.2624, 0.6081]], "relaxed_in": "r²SCAN", "starting_structure": "a calculated one from the Alexandria database"}, "values": {"magnetic_order": "antiferromagnetic", "kind_of_order_is_decided_in_this_method": true, "net_moment_μB_per_formula_unit": 0.0, "site_moments_μB": {"Fe": [2.16, -2.16], "N3": [0.05, -0.05]}, "with_spin_orbit": {"sizes_of_spin_moments_μB": {"Fe": 2.16}}, "without_it_on_the_same_k_points": {"sizes_of_spin_moments_μB": {"Fe": 2.16}}, "list_of_orders": [{"order": "the ground state's order (spins opposed in all of the Fe–Fe pairs at 3.30 Å and all at 6.66 Å)", "energy_meV_per_magnetic_atom": -23}, {"order": "spins opposed in all of the Fe–Fe pairs at 3.30 Å and none at 6.66 Å", "energy_meV_per_magnetic_atom": -22}, {"order": "spins opposed in all of the Fe–Fe pairs at 3.30 Å and half at 6.66 Å", "energy_meV_per_magnetic_atom": -21}, {"order": "parallel spins", "energy_meV_per_magnetic_atom": 0}]}, "ground_state": {"method": "r²SCAN", "program": "dft", "energy_above_hull_meV_per_atom": 85}, "notes_on_the_results": {"notes": ["By their coarse meshes of k-points, the list's energies can be several meV off.", "Spins are opposed in all of the Fe–Fe pairs at 3.29 Å. The spins form (110) layers 1.0 to 2.1 Å apart, two up and two down.", "This is the lowest state found from 13 collinear starts. The list's distances and energies, per Fe, are from rougher runs with fewer k-points, on the structure relaxed from parallel spins. With the two compared states relaxed and with the full k-points, this state lies 47 meV per Fe below parallel spins. The list leaves out further states, from +15.4 up.", "In its magnetic order, a distortion strains the crystal by up to 0.2% and shifts atoms by up to 0.02 Å, which is averaged out in the structure that is given.", "The ground state's bands, in r²SCAN, touch or overlap only slightly, and that functional can close a real gap."]}}